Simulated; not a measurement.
{"subject": "GaP with Ge on 1.56% of the Ga sites (3.9×10²⁰ cm⁻³)", "series": ["Dopants on 1.56% of the Ga sites of GaP (3.9×10²⁰ cm⁻³)", "Ge on Ga in GaP"], "host": {"name": "GaP", "space_group": "F-43m", "conventional_vectors_ang": {"a": [5.452, 0.0, 0.0], "b": [0.0, 5.452, 0.0], "c": [0.0, 0.0, 5.452]}, "about": "Its lattice was relaxed beforehand in our DFT code, with r²SCAN.", "conduction_edge_at": "0.86 of the way from Γ to X", "valence_edge_at": "Γ"}, "cell": {"about": "One neutral dopant in a periodic cell with the undoped lattice, so the dopants form an ordered array, all of them substitutional, with no pairs, clusters or compensating defects. It doesn't show whether so much can be dissolved, or how much of it would be active in a real sample. In particular, one neutral dopant can't form a negative DX centre by taking another's electron.", "formula": "Ga63P64Ge", "nearest_dopants_apart_ang": 15.4, "vectors_ang": [[0.0, 10.904, 10.904], [10.904, 0.0, 10.904], [10.904, 10.904, 0.0]]}, "structure": {"method": "r²SCAN in VASP 6.6.1 (our patched build), on a k-mesh of 3×3×3, through Γ, with our own optimiser. PBEsol first relaxed 6 starts with no symmetry in a cell of 64 atoms: the dopant on its site, with its neighbours moved out or in, with a bond broken in either of two ways, and shaken. r²SCAN then relaxed the lowest few there, each with the symmetry that it nearly had, and the best once more with no symmetry and a bond stretched. The lowest, and up to three others that might be lower at this concentration, were then relaxed in this cell. A form with less symmetry is taken only if it's lower by about 0.03 eV. In r²SCAN, a dopant whose valence differs from the replaced atom's began with a moment, and unless one is given lost it, or was lower without it. A hybrid's own relaxation, which wasn't run, might trap a carrier that this leaves free.", "site": "Ga site, beside 4 P", "point_group": "-43m", "keeps_the_site's_symmetry": true, "dopant's_move_ang": 0.0, "bonds_ang": ["P 2.390", "P 2.390", "P 2.390", "P 2.390"], "the_replaced_atom's_bonds_ang": ["P 2.361", "P 2.361", "P 2.361", "P 2.361"], "atoms_near_the_dopant_ang": ["Ge 0.000 0.000 0.000", "P -1.380 -1.380 1.380", "P 1.380 1.380 1.380", "P -1.380 1.380 -1.380", "P 1.380 -1.380 -1.380", "Ga 2.736 2.736 -0.013", "Ga -2.736 -2.736 -0.013", "Ga 2.736 -0.013 2.736", "Ga 0.013 -2.736 2.736", "Ga -2.736 -0.013 -2.736", "Ga 0.013 2.736 -2.736", "Ga -0.013 2.736 2.736", "Ga -2.736 0.013 2.736", "Ga -2.736 2.736 0.013", "Ga -0.013 -2.736 -2.736", "Ga 2.736 0.013 -2.736", "Ga 2.736 -2.736 0.013"]}, "lattice_strain": {"method": "r²SCAN in VASP 6.6.1 (our patched build): the doped cell's stress, less the undoped cell's and corrected for the plane waves' cutoff and the forces left on its atoms, over the host's stiffness. This is the strain that would free the cell, to first order, averaged over the dopant's orientations. It includes the free carriers' own effect. The bands below are at the undoped lattice, and the gap's further change is the undoped host's under this strain, in r²SCAN.", "known_error": "Against measured lattices, for 17 dopants in Si, Ge, diamond, GaAs, GaSb and two oxides, the median error in the strain over the dopants' density was 0.25 Å³, or 9%, with every sign right, which passed our check. In those oxides, Nb's in SrTiO₃ was 1% too large, and Sn's in In₂O₃ 37% too small. It has no layered host.", "mean_linear_strain_percent": 0.029, "linear_strain_over_the_dopants'_density_ang3": 0.75, "gap's_further_change_eV": 0.001}, "bands": {"method": "Each method is a self-consistent run in VASP 6.6.1 (our patched build) on the structure above, with a Gaussian smearing of 0.08 eV and no spin–orbit coupling. Our own script unfolds its orbitals by projecting them on the host's Bloch states. A doped cell's band edge is where most of the weight of the host's edge state has gone, so the dopant's own states may lie in the gap beyond it. Where the dopant splits degenerate states, an edge or valley is the mean of those that fold onto one k-point of the cell. Changes are from the same cell with no dopant, and an edge's own shift is against the mean potential at the cores of the host's atoms beyond the dopant's neighbours. A share on an atom is that of the weight within all the atoms' spheres. Carriers count as free where over half of their orbital (or 35%, if that gives a whole number of them) lies on the host's few states nearest the edge, or nearly all on its nearest dozen, and the edge itself holds some. Two filled orbitals that share one such state evenly count as one. The plane waves reach 430 eV, with the PAW files Ga_d_GW, Ge_d_GW and P_GW. Levels are from the doped cell's valence edge, and their ranges are over the k-points that were run. The dopant's own are the states with over a quarter of their weight on it, within the energies that were looked at. For these levels, an edge that isn't well defined is taken as the undoped cell's, aligned by the potential at the cores, or, in a cell with no free carriers or partly filled band, as its lowest empty level, if that is higher.", "known_error": "Which of a dopant's carriers are bound, and its own levels, weren't checked against measurements, and one dopant in a cell can't be a mixture of charge states. Mo on 6.25% of In₂O₃'s In sites has no free electrons here in HSE06, though measured Mo-doped films have 2 to 5×10²⁰ cm⁻³. In our tests on F in ZnO and Al in Si, a cutoff of 620 eV with finer grids moved the meta-GGAs' change of gap, Fermi level and mass by at most 1%. For Al in 54 atoms of Si, a finer k-mesh moved HSE06's by 3%, 1% and under 1%. The array's shape matters. For 147 dopants in two shapes of cell, scaled to one concentration, r²SCAN's change of gap differed by a median of 0.012 eV (28% of it), and for one in ten by over 0.04 eV, or more than its own size. ", "r²SCAN, a meta-GGA": {"k_mesh": "3×3×3, through Γ", "spin": "It was started with a moment, and lost it.", "outcome": "The dopant mixes so strongly with the host's conduction band that its electrons are neither clearly free nor clearly bound, so they are given no number, Fermi level or mass.", "undoped_gap_eV": 1.851, "conduction_edge": {"note": "It isn't well defined, since the dopant spreads its weight over levels that lie well apart.", "split_between": [{"shift_eV": -0.1, "weight_percent": 58}, {"shift_eV": 0.047, "weight_percent": 37}]}, "valence_edge": {"shift_eV": -0.017, "weight_kept_percent": 100, "on_the_dopant_percent": 0.2}, "next_valleys": [{"band": "conduction", "at": "L", "from_the_edge_when_undoped_eV": 0.184, "change_eV": null}, {"band": "conduction", "at": "Γ", "from_the_edge_when_undoped_eV": 0.486, "change_eV": null}], "notes": ["It may also have a state with a moment, as another method does. Their energies weren't compared."]}, "TASK, a meta-GGA made for band gaps": {"k_mesh": "3×3×3, through Γ", "spin": "It was started with a moment, and the array's moments are all parallel. An edge's level is the two spins' mean.", "outcome": "The dopant mixes so strongly with the host's conduction band that its electrons are neither clearly free nor clearly bound, so they are given no number, Fermi level or mass.", "undoped_gap_eV": 2.368, "conduction_edge": {"note": "It isn't well defined, since the dopant spreads its weight over levels that lie well apart.", "split_in_the_minority_spin_between": [{"shift_eV": -0.163, "weight_percent": 34}, {"shift_eV": 0.028, "weight_percent": 57}]}, "valence_edge": {"shift_eV": -0.015, "weight_kept_percent": 100, "on_the_dopant_percent": 0.2, "minority_spin_over_majority_eV": 0.001}, "next_valleys": [{"band": "conduction", "at": "L", "from_the_edge_when_undoped_eV": 0.232, "change_eV": null}, {"band": "conduction", "at": "Γ", "from_the_edge_when_undoped_eV": 0.797, "change_eV": null}], "impurity_bands_in_the_gap": [{"spin": "majority", "mean_eV": 2.25, "range_eV": [1.97, 2.34], "filled_percent": 55, "on_the_dopant_percent": 24, "on_its_neighbours_percent": 35, "can_hold_electrons": 1}, {"spin": "minority", "mean_eV": 2.29, "range_eV": [2.02, 2.38], "filled_percent": 44, "on_the_dopant_percent": 23, "on_its_neighbours_percent": 33, "can_hold_electrons": 1}], "energies_looked_at_eV": [-1.2, 4.0]}, "LAK, a meta-GGA made for gaps and bonding": {"k_mesh": "3×3×3, through Γ", "spin": "It was started with a moment, and the array's moments are all parallel. An edge's level is the two spins' mean.", "outcome": "The dopant mixes so strongly with the host's conduction band that its electrons are neither clearly free nor clearly bound, so they are given no number, Fermi level or mass.", "undoped_gap_eV": 2.251, "conduction_edge": {"note": "It isn't well defined, since the dopant spreads its weight over levels that lie well apart.", "split_in_the_minority_spin_between": [{"shift_eV": -0.098, "weight_percent": 58}, {"shift_eV": 0.048, "weight_percent": 37}]}, "valence_edge": {"shift_eV": -0.017, "weight_kept_percent": 100, "on_the_dopant_percent": 0.2, "minority_spin_over_majority_eV": 0.001}, "next_valleys": [{"band": "conduction", "at": "L", "from_the_edge_when_undoped_eV": 0.229, "change_eV": null}, {"band": "conduction", "at": "Γ", "from_the_edge_when_undoped_eV": 0.66, "change_eV": null}], "impurity_bands_in_the_gap": [{"spin": "majority", "mean_eV": 2.18, "range_eV": [1.92, 2.27], "filled_percent": 57, "on_the_dopant_percent": 23, "on_its_neighbours_percent": 33, "can_hold_electrons": 1}], "energies_looked_at_eV": [-1.2, 3.9]}, "no_result": {"HSE06": "It wasn't run in this cell."}}, "run_times": ["PBEsol relaxation of a doped cell in VASP, 6 runs (64 atoms): 207 to 436 s each on 8 vCPUs (AMD EPYC, Intel Xeon).", "r²SCAN relaxation of a doped cell in VASP, 4 runs (64 to 128 atoms): 1,179 to 5,937 s each on 32 vCPUs (AMD EPYC, Intel Xeon).", "r²SCAN bands of the doped cell in VASP, 2 runs (128 atoms): 2,328 to 6,340 s each on 32 vCPUs (AMD EPYC, Intel Xeon).", "r²SCAN bands of the undoped cell in VASP (128 atoms): 4,617 s on 32 vCPUs (AMD EPYC).", "TASK bands of the doped cell in VASP (128 atoms): 6,396 s on 32 vCPUs (Intel Xeon).", "TASK bands of the undoped cell in VASP (128 atoms): 4,426 s on 32 vCPUs (AMD EPYC).", "LAK bands of the doped cell in VASP (128 atoms): 5,681 s on 32 vCPUs (Intel Xeon).", "LAK bands of the undoped cell in VASP (128 atoms): 2,674 s on 32 vCPUs (AMD EPYC).", "r²SCAN stress of the doped cell in VASP (128 atoms): 16,108 s on 32 vCPUs (Intel Xeon).", "r²SCAN stress of the undoped cell in VASP (128 atoms): 3,200 s on 32 vCPUs (Intel Xeon)."]}